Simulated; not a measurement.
{"formula": "Sr2Ca2Ni3C5", "space_group": "C2/m", "property": "relaxed structure and formation energy", "method": {"name": "r²SCAN", "program": "dft", "known_error": "On alloys and other crystals with few anions or none in our tests, it missed measured formation enthalpies by 0.05 eV per atom and volumes by 1.5% on average. Its competing phases and elements may have used any of our builds. Put on one zero, their energies agreed within 0.13 meV per atom in nine of ten, but about one magnetic run in fifty ended in another state."}, "notes": ["A learned potential took the relaxation's first steps, and DFT finished it. No distortion of lower symmetry was looked for, except any that an order of spins or orbitals brings, so the crystal may be unstable against one.", "The hull is built from a list of measured and predicted phases of these elements, in the same method. Most of those were relaxed by a learned potential and then loosely by DFT, which in a few left the potential's cell as it was.", "In our tests the cohesive energies of 22 transition metals missed by 0.4 eV per atom on average, and a compound carries its elements' errors in proportion.", "The states at the Fermi level are averaged over about 0.1 eV.", "A label such as Ni1 counts that element's sites, in the structure's order.", "Our list of phases has no other structure of this formula, so none was compared."], "structure": {"cell": {"a": 11.267, "b": 3.815, "c": 10.061, "beta": 112.29}, "sites": [["Sr", "4i", 0.0934, 0, 0.3921], ["Ca", "4i", 0.2588, 0, 0.845], ["Ni", "2a", 0, 0, 0], ["Ni", "4i", 0.4502, 0, 0.151], ["C", "2b", 0, 0.5, 0], ["C", "4i", 0.3306, 0, 0.3802], ["C", "4i", 0.3906, 0, 0.2935]], "relaxed_in": "r²SCAN", "before_relaxation": {"source": "a calculated one, made by putting other elements into a structure from the Materials Project or the Crystallography Open Database and relaxing it with the learned potential PET-OMat", "space_group": "C2/m", "cell": {"a": 11.41, "b": 3.824, "c": 10.078, "beta": 112.71}, "sites": [["Sr", "4i", 0.0943, 0, 0.3915], ["Ca", "4i", 0.2594, 0, 0.844], ["Ni", "2a", 0, 0, 0], ["Ni", "4i", 0.4499, 0, 0.1514], ["C", "2b", 0, 0.5, 0], ["C", "4i", 0.3292, 0, 0.38], ["C", "4i", 0.3901, 0, 0.2946]]}}, "values": {"formation_energy_eV_per_atom": -0.236, "energy_above_hull_meV_per_atom": 0, "cohesive_energy_eV_per_atom": 5.22, "band_gap_eV": 0.0, "states_at_fermi_level_per_eV_per_atom": 0.21, "unenhanced_sommerfeld_coefficient_mJ_per_K2_per_mol_of_atoms": 0.49, "density_g_per_cm3": 4.08, "volume_Å3_per_atom": 16.67, "magnetic_order": "none", "dimensions_of_bonding": 3, "is_polar": false, "nearest_neighbours_Å": {"C–C": 1.29, "Ni–C": 1.8, "Ca–C": 2.57, "Sr–C": 2.72}, "neighbours": {"Sr": "5 C (1 at 2.72 and 4 at 2.85 Å) [distorted SrC₅ square pyramid; 2 more C at 3.49 Å]", "Ca": "5 C (1 at 2.57, 2 at 2.58 and 2 at 2.84 Å)", "Ni1": "2 C at 1.91 Å (180° apart) and 4 Ni at 2.63 Å", "Ni2": "2 C at 1.80 and 1.81 Å (177° apart) and 2 Ni at 2.63 Å", "C1": "4 Ni (2 at 1.81 and 2 at 1.91 Å) and 2 Ca at 2.57 Å", "C2": "1 C at 1.29 Å, 3 Sr (1 at 2.72 and 2 at 2.85 Å) and 2 Ca at 2.84 Å", "C3": "1 C at 1.29 Å, 1 Ni at 1.80 Å (C–C–Ni 171°), 2 Ca at 2.58 Å and 2 Sr at 2.85 Å"}, "shortest_distances_of_other_pairs_Å": {"Ca–Ni": 3.02, "Sr–Ni": 3.03, "Sr–Sr": 3.55, "Ca–Ca": 3.72, "Sr–Ca": 3.78}, "lowest_mixture_of_other_formulas": [{"formula": "Ca4Ni3C5", "space_group": "C2/m", "share_of_atoms": 0.5, "formation_energy_eV_per_atom": -0.264, "structure_is_from": "the Materials Project"}, {"formula": "Sr4Ni3C5", "space_group": "C2/m", "share_of_atoms": 0.5, "formation_energy_eV_per_atom": -0.186, "structure_is_by_analogy": true}], "energy_above_that_mixture_meV_per_atom": -11}, "notes_on_the_results": {"notes": ["Through its 5 C, Sr shares edges with 4 Sr and 2 Ca, and corners with 6 Ca. Through its 5 C, Ca shares edges with 2 Sr and 2 Ca, and corners with 6 Sr and 1 Ca (Ca–C–Ca 180°). That count leaves out Ni.", "The formation energy is relative to fcc Sr (ferromagnetic in r²SCAN, unlike the real metal; the moments lower that metal by about 8 meV per Sr atom), fcc Ca, ferromagnetic fcc Ni and graphite.", "The relaxed crystal is itself among the listed phases, one from our own calculations.", "No lower state came from starting with parallel or opposed spins.", "It has no gap, as the valence and conduction bands overlap, by at least 0.47 eV."]}, "run_times": {"relaxation_and_ground_state": ["r²SCAN single point, 4 runs (12 atoms): from 14 s (180 k-points, light settings) to 24 s (200 k-points, light settings) on 4 vCPUs (AMD EPYC), summing to 77 s.", "r²SCAN single point, 7 runs: from 11 s (12 atoms, 180 k-points, spin-polarised, light settings) to 32 s (24 atoms, 90 k-points, spin-polarised, light settings) on 16 vCPUs (AMD EPYC), summing to 2.1 min.", "r²SCAN relaxation (12 atoms, 200 k-points, 5 steps): 13 s on 16 vCPUs (AMD EPYC).", "r²SCAN single point with band energies, 3 runs (12 atoms, 240 k-points): from 10 s (bands at 15 k-points) to 30 s (bands at 315 k-points) on 16 vCPUs (AMD EPYC), summing to 53 s.", "Together these used 57 vCPU-minutes."]}}